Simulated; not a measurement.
{"formula": "LaIO5", "space_group": "C2/c", "property": "relaxed structure and formation energy", "method": {"name": "r²SCAN", "program": "our DFT code", "known_error": "On oxides and halides in our tests, it missed measured formation enthalpies by 0.07 eV per atom and volumes by 1% on average. Its competing phases and elements may have used any of our builds. Put on one zero, their energies agreed within 0.13 meV per atom in nine of ten, but about one magnetic run in fifty ended in another state."}, "notes": ["A learned potential took the relaxation's first steps, and DFT finished it. No distortion of lower symmetry was looked for, except any that an order of spins or orbitals brings, so the crystal may be unstable against one.", "The values with spin–orbit coupling rest on a further run, with no atom moved. All the others leave it out. In our tests on six compounds, our DFT code and VASP differed by 0.01 eV per atom on average in the coupling's effect on the formation energy.", "The hull is built from a list of measured and predicted phases of these elements, in the same method. Most of those were relaxed by a learned potential and then loosely by DFT, which in a few left the potential's cell as it was.", "A label such as O1 counts that element's sites, in the structure's order.", "The formation energy is relative to double hcp La, solid I₂ and O₂ molecules.", "Our list of phases has no other structure of this formula, so none was compared.", "The gap in r²SCAN is typically 20 to 30% too narrow, by our tests."], "structure": {"cell": {"a": 9.156, "b": 6.68, "c": 7.737, "beta": 115.15}, "sites": [["La", "4e", 0, 0.4611, 0.25], ["I", "4a", 0, 0, 0], ["O", "4e", 0, 0.0741, 0.25], ["O", "8f", 0.0092, 0.2766, 0.9715], ["O", "8f", 0.2185, 0.013, 0.6119]], "relaxed_in": "r²SCAN", "before_relaxation": {"source": "a calculated one from the Open Quantum Materials Database", "space_group": "C2/c", "cell": {"a": 9.117, "b": 6.658, "c": 7.749, "beta": 115.21}, "sites": [["La", "4e", 0, 0.4622, 0.25], ["I", "4a", 0, 0, 0], ["O", "4e", 0, 0.0773, 0.25], ["O", "8f", 0.0081, 0.2801, 0.9715], ["O", "8f", 0.2214, 0.0115, 0.6127]]}}, "values": {"formation_energy_eV_per_atom": -1.559, "energy_above_hull_meV_per_atom": 61, "cohesive_energy_eV_per_atom": 4.33, "band_gap_eV": 1.9, "gap_is_direct": false, "least_direct_gap_eV": 2.15, "density_g_per_cm3": 5.36, "volume_Å3_per_atom": 15.3, "magnetic_order": "none", "formation_energy_with_spin_orbit_eV_per_atom": -1.546, "band_gap_with_spin_orbit_eV": 1.91, "least_direct_gap_with_spin_orbit_eV": 2.16, "dimensions_of_bonding": 3, "is_polar": false, "nearest_neighbours_Å": {"I–O": 1.81, "La–O": 2.34}, "neighbours": {"La": "7 O at 2.34 to 2.59 Å [distorted LaO₇ pentagonal bipyramid]", "I": "6 O (2 at 1.81, 2 at 1.87 and 2 at 2.00 Å) [IO₆ octahedron, uneven bonds, angles 84 to 96°]", "O1": "2 I at 2.00 Å (151° apart) and 1 La at 2.59 Å", "O2": "1 I at 1.87 Å and 2 La at 2.43 and 2.52 Å", "O3": "1 I at 1.81 Å and 1 La at 2.34 Å"}, "shortest_distances_of_other_pairs_Å": {"La–La": 3.9}, "lowest_mixture_of_other_formulas": [{"formula": "La(IO3)3", "space_group": "Cc", "share_of_atoms": 0.464, "formation_energy_eV_per_atom": -1.065, "structure_is_from": "the Materials Project"}, {"formula": "La3IO8", "space_group": "Cmcm", "share_of_atoms": 0.429, "formation_energy_eV_per_atom": -2.619, "structure_is_by_analogy": true}, {"formula": "O2", "space_group": "C2/m", "share_of_atoms": 0.107, "formation_energy_eV_per_atom": -0.028, "structure_is_from": "the Materials Project"}], "energy_above_that_mixture_meV_per_atom": 61}, "notes_on_the_results": {"notes": ["Through its 7 O, La shares edges with 2 La and 2 I, and corners with 4 I. Through its 6 O, I shares edges with 2 La, and corners with 4 La and 2 I (I–O–I 151°).", "The relaxed crystal is itself among the listed phases, one from OQMD.", "No moments survive from a start with parallel spins.", "The band gap is indirect, from Γ to the zone-boundary point k = (1, 0, 0). The least direct gap lies at the zone-boundary point k = (1, 0, 0). Here k is in the reciprocal axes of the conventional cell."]}, "run_times": {"relaxation_and_ground_state": ["The learned potential PET-MAD, first guess at the structure, which DFT may not use (14 atoms): 12 s on 4 vCPUs (AMD EPYC).", "Our DFT code, r²SCAN single point, 2 runs (14 atoms): 9 s (32 k-points) and 19 s (48 k-points, spin-polarised) on 4 vCPUs (Intel Xeon).", "Our DFT code, r²SCAN single point (14 atoms, 196 k-points): 12 s on 16 vCPUs (Intel Xeon).", "Our DFT code, r²SCAN relaxation (14 atoms, 48 k-points, 7 steps): 10 s on 16 vCPUs (Intel Xeon).", "Our DFT code, r²SCAN single point with band energies (14 atoms, 48 k-points, bands at 101 k-points): 8 s on 16 vCPUs (Intel Xeon).", "Our DFT code, r²SCAN single point with band energies (14 atoms, 48 k-points, bands at 10 k-points): 12 s on 4 vCPUs (Intel Xeon).", "Our DFT code, r²SCAN+SOC single point with band energies (14 atoms, 32 k-points, bands at 11 k-points): 14 s on 16 vCPUs (Intel Xeon).", "Together these used 15 vCPU-minutes."]}}